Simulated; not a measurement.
{"fragment": "TiHCl3", "formula": "TiHCl3", "face": "γ-TiAl(110)", "about": "Part of a network of reactions for the thermal atomic layer deposition of TiAl on itself. The slab was cut from the crystal at rev-vdW-DF2's lattice (a = 2.808, c = 4.064 Å), and is 8.4 Å thick, with its lowest 57% of atoms held and Al outermost. Its indices are those of the usual four-atom cell, whose a is √2 times that one. In rev-vdW-DF2 it had the lowest surface energy, by only 1 to 3%, of 8 endings of 5 low-index faces that aren't polar, each in its smallest cell, at chemical potentials midway between those of the film's equilibria with its two neighbouring solids. In rev-vdW-DF2's tests of this slab with Cl, CO and an adatom, a finer k-mesh than the energies' moved an energy of adsorption by up to 0.02 eV (1.3%), a wider cell (where the site was the same) by 0.02 eV (1.4%), and more held layers by 0.09 eV (6.0%), where the percentages are of those energies' mean size. The film is taken to be this form of the crystal, though it may grow in another, or be amorphous. The clean slab has no moment in rev-vdW-DF2, but r²SCAN+rVV10 has a magnetic state that is 5 meV an atom lower, which isn't used.", "method": "Plane-wave PAW DFT. rev-vdW-DF2 made the structures and vibrations, from starts that learned potentials proposed, and r²SCAN+rVV10, optB88-vdW and RPBE are single points on those structures. optB88-vdW is close kin to rev-vdW-DF2, so their agreement shows little, and RPBE has no dispersion, so it binds large fragments too weakly. A star marks what is adsorbed. Each fragment is alone in its cell on a clean face, where a film that grows is crowded and rough. Energies are electronic, with no zero-point energy unless they say so. The slab is Al48Ti36, with its lowest 48 atoms held, in a cell of 1.37 nm² by 25 Å, with a dipole correction. Its k-mesh is 2×2 shifted for structures and 3×3 for energies, which are extrapolated from a Gaussian smearing of 0.2 eV. Each energy had a search for lower electronic states. rev-vdW-DF2's also tested for a magnet, and the other methods have spin only where it found one. Free molecules and solids were relaxed in rev-vdW-DF2 too, in cells and meshes of their own, and each method has one cutoff for them and the slab. Atoms count as bonded within 1.22 times the sum of their covalent radii plus 0.1 Å, and hollows of different stacking aren't told apart. Wavenumbers are with the slab held still, so by the reduced mass the stretch of a bond to one of its atoms is too low, by up to about half where that atom is much the lighter.", "search": "The learned potential PET-MAD relaxed 112 starts, which were made by docking it at random sites. It then tried 64 changes to the lowest. Another learned potential relaxed 144 more starts. DFT relaxed 2 of the proposed structures.", "known_errors": ["Against 9 binding energies of H, O and small molecules on Ru, Rh and Ir, derived from measurements, the mean absolute error was 0.33 eV (29% of the mean size) in rev-vdW-DF2, 0.49 (43%) in r²SCAN+rVV10, 0.33 (29%) in optB88-vdW and 0.29 (25%) in RPBE. In rev-vdW-DF2, all of them were too strong. RPBE's error is mostly that of NH₃ and two alkanes, which it binds too weakly or not at all. In rev-vdW-DF2, 7 differences between them of over 0.2 eV (0.61 on average) were 25% off, and 100% had the right sign. So rev-vdW-DF2 missed our pass mark (0.2 eV and 25%, with differences under 50% off and 85% right in sign). Trends between faces are barely tested. No measured case had a halogen, a precursor or a large ligand, or was on Mo or a compound.", "In all 26 whole reactions that were checked against tabulated enthalpies (of metal halides, carbonyls and RuO₄), all four methods put the way from the gaseous precursor to the film too far uphill, by a mean 1.6 to 1.9 eV a molecule (47% to 57% of the mean size). Their spread doesn't show this error, and how it's shared among the steps is unknown.", "A random 75 early fragments were searched again, about three times as hard and from another seed. In rev-vdW-DF2 that found a state over 0.1 eV lower (3% of a mean formation energy) in 6 of them, by at most 0.8 eV. The larger ones among them had had about 50 to 65 starts on PET-MAD, where later ones have 112."], "first_starts_that_became_something_else_on_PET-MAD": {"TiHCl2* + Cl*": 1}, "formation_energy_eV": {"reaction": "Ti(solid) + 3 HCl(g) → TiHCl3* + H2(g)", "rev-vdW-DF2": -5.99, "r²SCAN+rVV10": -6.4, "optB88-vdW": -6.24, "RPBE": -4.97, "range": "1.43 eV, 24% of their mean size (0.41 eV without RPBE)", "signs": "agree"}, "in_rev-vdW-DF2": {"bonded": "Ti to 4 Al and 1 Ti; Cl to 1 Al (×3); H to 1 Al", "bonds_to_the_slab_Å": {"Ti1–Ti(s)": [2.72], "Ti1–Al(s)": [2.8, 2.89, 2.92, 2.93], "Cl2–Al(s)": [2.42], "Cl3–Al(s)": [2.37], "Cl4–Al(s)": [2.33], "H5–Al(s)": [1.73]}, "own_bonds_Å": {"Ti1–Cl2": 2.38, "Ti1–Cl3": 2.41, "Ti1–Cl4": 2.48, "Ti1–H5": 1.85}, "bader_charge_e": -1.74, "bader_charges_e": {"Ti1": 1.2, "Cl2": -0.74, "Cl3": -0.75, "Cl4": -0.78, "H5": -0.67}, "work_function_eV": {"clean": 4.29, "with_it": 4.68}, "d_band_centre_of_the_bonded_atoms_when_clean_eV": 1.13, "largest_move_of_a_slab_atom_Å": 0.16, "poses_and_their_eV_above_it_on_the_structures_mesh": [["Ti to 4 Al and 1 Ti; Cl to 1 Al (×3); H to 1 Al", 0.0], ["Ti to 4 Al and 1 Ti; Cl to 1 Al (×3); H to 1 Al and 2 Ti", 0.15]], "structure_Å": "Ti1 0.00 0.00 1.51; Cl2 -1.39 1.73 2.38; Cl3 1.69 -1.45 2.43; Cl4 -1.69 -1.56 2.43; H5 1.37 1.21 1.73; Ti(s) -0.08 -0.05 -1.21; Al(s) -2.13 1.40 0.10; Al(s) 2.00 1.38 0.12; Al(s) 2.06 -1.46 0.09; Al(s) -2.16 -1.44 0.15"}, "run_times": ["a search for a fragment's poses with the learned potential PET-MAD (89 atoms): 474 s on 16 vCPUs (AMD EPYC).", "relaxations with a learned potential, and not DFT (89 atoms): 25 s on one shared H100.", "rev-vdW-DF2 relaxation of a slab, 3 runs (84 to 89 atoms): 24 to 245 s each on 16 vCPUs (AMD EPYC, Intel Xeon).", "rev-vdW-DF2 single point on a slab, with a search for lower electronic states, 3 runs (84 to 89 atoms): 22 to 300 s each on 16 vCPUs (AMD EPYC).", "r²SCAN+rVV10 single point on a slab, with a search for lower electronic states, 2 runs (84 to 89 atoms): 85 to 111 s each on 16 vCPUs (AMD EPYC).", "optB88-vdW single point on a slab, with a search for lower electronic states, 2 runs (84 to 89 atoms): 35 to 61 s each on 16 vCPUs (AMD EPYC, Intel Xeon).", "RPBE single point on a slab, with a search for lower electronic states, 2 runs (84 to 89 atoms): 26 to 37 s each on 16 vCPUs (AMD EPYC).", "rev-vdW-DF2 force constants of an adsorbate by finite differences in the DFT code (89 atoms): 326 s on 16 vCPUs (AMD EPYC)."]}